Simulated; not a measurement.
{"step": "Al(CH3CH(CH2)CH3)* → Al* + CH3CH(CH2)CH3*", "abbreviations": {"CH3CH(CH2)CH3": "isobutyl, C4H9"}, "face": "θ-CuAl₂(101)", "about": "Part of a network of reactions for the thermal atomic layer deposition of CuAl2 on itself. The slab was cut from the crystal at rev-vdW-DF2's lattice (a = 6.044, c = 4.870 Å), and is 6.3 Å thick, with its lowest 42% of atoms held and Al and Cu outermost. In rev-vdW-DF2 its surface energy is 20% above that of the lowest face that was tried, (001), at chemical potentials midway between those of the film's equilibria with its two neighbouring solids. In rev-vdW-DF2's tests of this slab with Cl, CO and an adatom, a finer k-mesh than the energies' moved an energy of adsorption by up to 0.03 eV (2.5%), a wider cell (where the site was the same) by 0.01 eV (1.1%), and more held layers by 0.11 eV (10.4%), where the percentages are of those energies' mean size. By rev-vdW-DF2's static energies this ending would take up more Al even at the film's Al-poor limit, so a lone fragment here binds to a face that would probably be partly covered. The film is taken to be this form of the crystal, though it may grow in another, or be amorphous.", "method": "Plane-wave PAW DFT in our DFT code. rev-vdW-DF2 made the structures and vibrations, from starts that learned potentials proposed, and r²SCAN+rVV10, optB88-vdW and RPBE are single points on those structures. optB88-vdW is close kin to rev-vdW-DF2, so their agreement shows little, and RPBE has no dispersion, so it binds large fragments too weakly. A star marks what is adsorbed. Each fragment is alone in its cell on a clean face, where a film that grows is crowded and rough. Energies are electronic, with no zero-point energy unless they say so. The slab is Al48Cu24, with its lowest 30 atoms held, in a cell of 1.41 nm² by 25 Å, with a dipole correction. Its k-mesh is 2×2 shifted for structures and 3×3 shifted for energies, which are extrapolated from a Gaussian smearing of 0.2 eV. Each energy had a search for lower electronic states. rev-vdW-DF2's also tested for a magnet, and the other methods have spin only where it found one. Wavenumbers are with the slab held still, so by the reduced mass the stretch of a bond to one of its atoms is too low, by up to about half where that atom is much the lighter. Reactants and products are each at their lowest found, and apart, from runs that aren't among those timed here. Atoms count as bonded within 1.22 times the sum of their covalent radii plus 0.1 Å, and hollows of different stacking aren't told apart.", "search": "The learned potential PET-MAD began 18 scans and 40 guesses with the bonds half made, and refined the lowest, which it also tried at 24 other places. Another learned potential climbed from 32 copies of the lowest tops. DFT tried 3 of the lowest paths, and a lower one may exist. Moves between sites and conformers are taken to be faster than the step. One calculator jumped between all these structures, which is the likely cause of any warning on its trajectory's energy.", "known_errors": ["Against 15 barriers of small molecules on Ru, Rh, Ir and NiAl, derived from measurements (three are those of functionals that match molecular beams, one of them RPBE), the mean absolute error was 0.41 eV (46% of the mean size) in rev-vdW-DF2, 0.50 (55%) in r²SCAN+rVV10, 0.35 (39%) in optB88-vdW and 0.16 (18%) in RPBE. On average rev-vdW-DF2 put the 7 from the gas 0.56 eV (77%) too low, the 5 splittings on the surface 0.29 eV (31%) too low and the 3 recombinations 0.28 eV (22%) too high. In rev-vdW-DF2, 29 differences between them of over 0.2 eV (0.87 on average) were 58% off, and 86% had the right sign. So rev-vdW-DF2 missed our pass mark (0.2 eV and 25%, with differences under 50% off and 85% right in sign). RPBE met it. Trends between faces are barely tested. No measured case had a halogen, a precursor or a large ligand, or was on Mo or a silicide.", "In all 26 whole reactions that were checked against tabulated enthalpies (of metal halides, carbonyls and RuO₄), all four methods put the way from the gaseous precursor to the film too far uphill, by a mean 1.6 to 1.9 eV a molecule (47% to 57% of the mean size). Their spread doesn't show this error, and how it's shared among the steps is unknown.", "A random 162 steps were searched again on PET-MAD alone, about three times as hard and from another seed. In rev-vdW-DF2 its top was over 0.1 eV lower (about 14% of a typical barrier) in 24, and that much higher in 11. Only 10 of the lower ones were converged saddles that lead to the products, and those were at most 0.5 eV lower.", "As a test of the program alone, VASP made r²SCAN+rVV10 single points on the same structures for 1099 steps of smaller fragments without spin. Its barriers differed from our DFT code's by a mean 0.004 eV (0.6% of their mean size), and by at most 0.03."], "outcome": "The top is a saddle that was converged on DFT's forces, with a negative curvature along its mode. DFT relaxations from its two sides gave the structures before and after it. Those could stop at 0.05 eV/Å, so either may be a shelf and no true minimum.", "top_above_the_reactants_eV": {"rev-vdW-DF2": 0.76, "r²SCAN+rVV10": 0.8, "optB88-vdW": 0.78, "RPBE": 0.97, "range": "0.21 eV, 25% of their mean size (0.04 eV without RPBE)"}, "reaction_energy_eV": {"rev-vdW-DF2": 0.06, "r²SCAN+rVV10": -0.02, "optB88-vdW": 0.06, "RPBE": 0.2, "range": "0.22 eV, of values near zero (0.08 eV without RPBE)", "signs": "too near zero to tell"}, "rates": {"about": "By transition-state theory, at kT/h over the highest in free energy of the top and the two sides, with no tunnelling, diffusion or count of equivalent paths. Where two fragments meet, a constant is per site, and is to be multiplied by both coverages. The adsorbate's atoms vibrate harmonically on a rigid slab, with imaginary modes and those under 50 cm⁻¹ raised to that, which understates the entropy of what is loosely bound.", "°C": [200, 300, 400], "forward": {"rev-vdW-DF2_zero_point_change_to_the_top_eV": -0.04, "rev-vdW-DF2_prefactor_over_the_top_at_300_°C_per_s": "1.6e+12", "log10_rate_constant_per_s": {"rev-vdW-DF2": [4.5, 5.9, 6.9], "r²SCAN+rVV10": [4.1, 5.5, 6.6], "optB88-vdW": [4.3, 5.7, 6.7], "RPBE": [2.2, 4.0, 5.2], "range": [2.3, 1.9, 1.7], "range_without_RPBE": [0.4, 0.4, 0.3]}}, "backward": {"rev-vdW-DF2_zero_point_change_to_the_top_eV": -0.03, "rev-vdW-DF2_prefactor_over_the_top_at_300_°C_per_s": "2.5e+12", "log10_rate_constant_per_s": {"rev-vdW-DF2": [5.3, 6.6, 7.5], "r²SCAN+rVV10": [4.1, 5.5, 6.6], "optB88-vdW": [5.0, 6.3, 7.2], "RPBE": [4.6, 5.9, 6.9], "range": [1.2, 1.1, 0.9], "range_without_RPBE": [1.2, 1.1, 0.9]}}}, "in_rev-vdW-DF2": {"apart": {"Al(CH3CH(CH2)CH3)*": "Al to 5 Al and 1 Cu", "Al*": "Al to 5 Al and 1 Cu", "CH3CH(CH2)CH3*": "C to 1 Al"}, "along_the_path": {"before": {"eV_against_the_top_on_the_structures_mesh": -0.68, "parting_Al1–C2_Å": 1.99, "bonded": "Al to 5 Al and 1 Cu"}, "top": {"eV_against_the_top_on_the_structures_mesh": 0.0, "parting_Al1–C2_Å": 2.37, "bonded": "Al to 5 Al and 1 Cu; C to 1 Al"}, "after": {"eV_against_the_top_on_the_structures_mesh": -0.57, "parting_Al1–C2_Å": 4.05, "bonded": "Al to 5 Al and 1 Cu; C to 1 Al"}}, "at_the_top": {"bonds_to_the_slab_Å": {"Al1–Cu(s)": [2.55], "Al1–Al(s)": [2.68, 2.71, 2.79, 2.92, 2.97], "C2–Al(s)": [2.15]}, "own_bonds_Å": {"Al1–C2": 2.37, "C2–C5": 1.54, "C5–C7": 1.53, "C5–C11": 1.53}, "bader_charge_e": -0.31, "bader_charges_e": {"Al1": 0.49, "C2": -0.82, "C5": 0.07, "C7": 0.01, "C11": 0.02}, "work_function_eV": {"clean": 4.6, "with_it": 4.13}, "d_band_centre_of_the_bonded_atoms_when_clean_eV": -3.3, "largest_move_of_a_slab_atom_Å": 0.12, "wavenumbers_cm-1": "58i 24 49 70 128 165 186 223 239 245 280 354 386 458 506 796 896 917 939 959 1033 1137 1145 1165 1295 1308 1343 1349 1369 1424 1437 1447 1449 2783 2834 2850 2909 2925 2965 2991 2997 2999", "structure_Å": "Al1 0.00 0.00 0.81; C2 0.84 1.84 2.06; H3 1.83 2.36 2.02; H4 1.14 0.91 2.60; C5 -0.16 2.65 2.91; H6 -0.52 3.49 2.29; C7 -1.37 1.81 3.31; H8 -1.07 0.93 3.90; H9 -1.92 1.44 2.42; H10 -2.07 2.40 3.91; C11 0.54 3.24 4.14; H12 0.94 2.45 4.79; H13 1.38 3.89 3.84; H14 -0.16 3.85 4.73; Al(s) 0.21 0.27 -1.95; Al(s) -1.82 1.79 -0.71; Al(s) 1.23 -2.20 -0.67; Cu(s) 2.25 0.09 -0.37; Al(s) 0.85 2.40 -0.02; Al(s) -2.10 -1.53 0.04"}}, "run_times": ["a search for a fragment's poses with the learned potential PET-MAD (86 atoms): 751 s on 16 vCPUs (Intel Xeon).", "a search for a step's saddles with the learned potential PET-MAD (86 atoms): 1,115 s on 16 vCPUs (AMD EPYC).", "rev-vdW-DF2 search for a saddle and its ends in our DFT code, with the learned potential PET-MAD choosing the steps, 2 runs (86 atoms): 869 to 1,165 s each on 16 vCPUs (Intel Xeon).", "rev-vdW-DF2 relaxation of a slab in our DFT code (72 atoms): 53 s on 16 vCPUs (Intel Xeon).", "rev-vdW-DF2 single point on a slab in our DFT code, with a search for lower electronic states, 3 runs (72 to 86 atoms): 18 to 295 s each on 16 vCPUs (AMD EPYC, Intel Xeon).", "r²SCAN+rVV10 single point on a slab in our DFT code, with a search for lower electronic states, 2 runs (72 to 86 atoms): 123 to 322 s each on 16 vCPUs (AMD EPYC, Intel Xeon).", "optB88-vdW single point on a slab in our DFT code, with a search for lower electronic states, 2 runs (72 to 86 atoms): 32 to 81 s each on 16 vCPUs (Intel Xeon).", "RPBE single point on a slab in our DFT code, with a search for lower electronic states, 2 runs (72 to 86 atoms): 27 to 75 s each on 16 vCPUs (AMD EPYC, Intel Xeon).", "searches for saddles and their ends with a learned potential, and not DFT (86 atoms): 50 s on one shared H100.", "rev-vdW-DF2 force constants of an adsorbate by finite differences in our DFT code, 3 runs (86 atoms): 335 to 1,590 s each on 16 vCPUs (AMD EPYC, Intel Xeon)."]}